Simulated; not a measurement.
{"title": "BH* → B* + H*, bridging the two atoms of one dimer (Ge and Ge) on Si(001)-2×1, with its top layer of Ge", "sort": "decomposition of an adsorbed fragment", "process": "epitaxy on Si from the vapour, or its doping, pretreatment or contamination", "equation": "BH* → B* + H*", "surface": "Si(001)-2×1, with its top layer of Ge: rows of dimers, eight to a cell. It is clean but for the reacting site. The site is the two atoms of one dimer (Ge and Ge), which the group bridges. In the equation, * marks a group on the surface.", "series": [{"series": "decomposition of an adsorbed fragment, as the reaction changes (crystal: Si; face: (001)-2×1; cover of the other sites: none; top layers: with its top layer of Ge; bridging the two atoms of one dimer (Ge and Ge))", "what_changes": "the reaction", "here": "BH* → B* + H*"}, {"series": "decomposition of an adsorbed fragment, as the top layers change (reaction: BH* → B* + H*; crystal: Si; face: (001)-2×1; cover of the other sites: none; site: the two atoms of one dimer, bridged)", "what_changes": "the top layers", "here": "with its top layer of Ge, bridging the two atoms of one dimer (Ge and Ge)"}, {"series": "decomposition of an adsorbed fragment, as the site changes (reaction: BH* → B* + H*; crystal: Si; face: (001)-2×1; cover of the other sites: none; top layers: with its top layer of Ge)", "what_changes": "the site", "here": "bridging the two atoms of one dimer (Ge and Ge)"}], "method": {"slab": "The slab has 7 atomic layers, and was built at the bulk's r²SCAN+rVV10 lattice constants. Its lowest two layers are held, as is the underside's ending of H. The top's reconstruction and cover were chosen, and weren't tested against others. For this record DFT relaxed all but the 64 held atoms of the slab's 146 (BGe₁₆Si₉₆H₃₃), in a periodic cell of 15.37 by 15.37 Å at 90° (2.36 nm²) that is 25 Å high.", "dft": "Plane-wave PAW DFT in our DFT code, with a cutoff of 510 eV (around which the plane waves fade out), the single k-point (0.25, 0.25), Gaussian smearing of 0.02 eV and a dipole correction. Structures were converged on r²SCAN+rVV10's own forces, to 0.03 eV/Å unless a doubt says otherwise, by our optimiser, in which a learned potential only chooses the next point. Each energy is then a single point with a search for lower electronic states, magnetic ones included. The values in HSE06-D3(BJ), rev-vdW-DF2 and RPBE are such single points on r²SCAN+rVV10's structures, and not those methods' own minima or saddles. RPBE has no dispersion term, so can put a state that dispersion binds, as it does a large adsorbed molecule, far too high.", "search": "Paths were searched with the potential PET-MAD (PET-MAD-S 1.6, learned from r²SCAN without spin), with D3(BJ) added. From 4 choices of reacting atoms it relaxed 112 poses with the bonds half made, tried to climb from 5 of them to saddles, and drove the bonds from 10 other starts, and found 11 paths, repeats included. 3 of the lowest paths were then tried in DFT. The record gives one that runs downhill from the gas if there is one, and otherwise the lowest, preferring those without side reactions. Each saddle has a negative curvature in DFT, and was followed down on both sides. A lower path, or another reaction altogether, may exist.", "zero_point_terms": "They are harmonic, from the vibrations of 8 atoms at and around the reacting bonds, with all the others held. Each is for r²SCAN+rVV10's own states, and needn't suit a method whose value is between others. ", "warnings": "The optimiser's points go through the program's interface for dynamics, which can warn of a trajectory's energy whenever the search jumps to an unrelated structure. A real change of electronic state at a given structure shows against its single point, and is then listed as a doubt."}, "known_errors": ["This sort of step missed our check against measurements. Against a barrier that we estimated from the measured lifetime of SiH₃ on Si(001) and an assumed prefactor, with zero-point terms added and the lowest of our mechanisms, r²SCAN+rVV10 was 0.34 eV too low (36% of its size). On the same structures the error was 0.34 eV (37%) in HSE06-D3(BJ), 0.53 eV (56%) in rev-vdW-DF2, 0.40 eV (43%) in RPBE.", "In 94 random steps of this kind, a second search with two to four times the tries found a path more than 0.1 eV lower, or one with no barrier, in 6, where barriers averaged 1.0 eV. Six slower ones hadn't ended, and neither search can find a mechanism that wasn't among its routes.", "On our structures, mostly of non-metals, VASP's single points repeated 133 of r²SCAN+rVV10's barriers to 0.008 eV on average (1% of their mean size), and 159 reaction energies to 0.012 eV (1%). A finer k-mesh moved such values by under 0.01 eV on average (under 1%), and by 0.17 eV at most.", "Energies are electronic ones, extrapolated to no smearing, with no zero-point, thermal or entropy terms and no spin–orbit coupling. They hold for this slab and coverage, and the slab's size wasn't varied for this case."], "doubts": ["Some of these results are doubtful; see the notes after them."], "reacting_bonds": {"site_and_mechanism": "the group's H moves to a surface Ge atom that is two bonds from its site", "bonds_to_form": ["H146–Ge15"], "bonds_to_break": ["B145–H146"]}, "outcome": "One saddle was found on the path.", "values": [{"quantity": "barrier", "definition": "The energy of the saddle less that of the surface before the step.", "eV": {"r²SCAN+rVV10": 1.73, "HSE06-D3(BJ)": 1.72, "rev-vdW-DF2": 1.52, "RPBE": 1.56}, "agreement": "The slab's 3 methods with dispersion span 0.21 eV, or 12% of r²SCAN+rVV10's value.", "zero_point_term_to_add_eV": {"r²SCAN+rVV10": -0.11}}, {"quantity": "reverse barrier", "definition": "The energy of the saddle less that of the path's end.", "eV": {"r²SCAN+rVV10": 1.62, "HSE06-D3(BJ)": 1.66, "rev-vdW-DF2": 1.49, "RPBE": 1.51}, "agreement": "The slab's 3 methods with dispersion span 0.17 eV, or 10% of r²SCAN+rVV10's value.", "zero_point_term_to_add_eV": {"r²SCAN+rVV10": -0.07}}, {"quantity": "reaction energy", "definition": "The energy of the path's end less that of the surface before the step. It's negative where the step releases energy. The product is the minimum in which this path ends, and may not be the lowest.", "eV": {"r²SCAN+rVV10": 0.11, "HSE06-D3(BJ)": 0.07, "rev-vdW-DF2": 0.03, "RPBE": 0.05}, "agreement": "The slab's 3 methods with dispersion agree on the sign, and span 0.08 eV, or 73% of r²SCAN+rVV10's value. RPBE, without dispersion, has the same sign as r²SCAN+rVV10.", "zero_point_term_to_add_eV": {"r²SCAN+rVV10": -0.04}}, {"quantity": "reaction energy to the lowest product found", "definition": "The same equation's energy, to the lowest product found, which DFT relaxed from a like state that this or another case had reached on the same face. This case's series take this value. In it Ge11 is bonded to B145, Si23 and Ge7; Ge15 is bonded to H146, Si31, Si27 and Ge16; B145 is bonded to Si27, Si23, Ge12 and Ge11; H146 is bonded to Ge15. Its total moment in r²SCAN+rVV10 is 2.0 μB, unlike that of the path's end.", "eV": {"r²SCAN+rVV10": -0.12, "HSE06-D3(BJ)": 0.0, "rev-vdW-DF2": 0.0, "RPBE": -0.04}, "agreement": "The slab's 3 methods with dispersion span 0.12 eV, or 100% of r²SCAN+rVV10's value. RPBE, without dispersion, has the same sign as r²SCAN+rVV10."}], "rate_constants": {"about": "log₁₀ of rates in s⁻¹ over one saddle at one site, by harmonic transition-state theory. Each takes its method's energies, and r²SCAN+rVV10's quantum vibrations of the atoms that the zero-point terms cover, with those under 50 cm⁻¹ raised to that. The spread is that of the methods with dispersion. It isn't the whole error, since tunnelling, other paths, anharmonic motion and the other atoms' entropy are left out. None is given where a barrier is too low for the theory, or from a molecule that the method binds by under 3kT. They haven't been checked against measurements, and aren't rates of growth or etching.", "tables": [{"of": "From the surface before the step over the saddle.", "rates": [{"celsius": 400, "log10_per_second": {"r²SCAN+rVV10": 1.0, "HSE06-D3(BJ)": 1.0, "rev-vdW-DF2": 2.6, "RPBE": 2.2}, "spread_in_decades": 1.6}, {"celsius": 600, "log10_per_second": {"r²SCAN+rVV10": 3.8, "HSE06-D3(BJ)": 3.9, "rev-vdW-DF2": 5.0, "RPBE": 4.8}, "spread_in_decades": 1.2}, {"celsius": 800, "log10_per_second": {"r²SCAN+rVV10": 5.6, "HSE06-D3(BJ)": 5.6, "rev-vdW-DF2": 6.6, "RPBE": 6.4}, "spread_in_decades": 1.0}, {"celsius": 1000, "log10_per_second": {"r²SCAN+rVV10": 6.9, "HSE06-D3(BJ)": 6.9, "rev-vdW-DF2": 7.7, "RPBE": 7.5}, "spread_in_decades": 0.8}]}, {"of": "Backwards from the path's end over the saddle. ", "rates": [{"celsius": 400, "log10_per_second": {"r²SCAN+rVV10": 1.2, "HSE06-D3(BJ)": 0.9, "rev-vdW-DF2": 2.2, "RPBE": 2.0}, "spread_in_decades": 1.3}, {"celsius": 600, "log10_per_second": {"r²SCAN+rVV10": 3.9, "HSE06-D3(BJ)": 3.7, "rev-vdW-DF2": 4.7, "RPBE": 4.6}, "spread_in_decades": 1.0}, {"celsius": 800, "log10_per_second": {"r²SCAN+rVV10": 5.7, "HSE06-D3(BJ)": 5.5, "rev-vdW-DF2": 6.3, "RPBE": 6.2}, "spread_in_decades": 0.8}, {"celsius": 1000, "log10_per_second": {"r²SCAN+rVV10": 6.8, "HSE06-D3(BJ)": 6.7, "rev-vdW-DF2": 7.4, "RPBE": 7.3}, "spread_in_decades": 0.7}]}]}, "states": {"about": "All of these are r²SCAN+rVV10's, unless a key names another method. An atom's number is its place in the cell, and a bonded neighbour is any atom within about 1.3 times the sum of the covalent radii, which at a saddle can be a mere contact. Energies count from the surface before the step, with any arriving gas far away. An imaginary wavenumber is from DFT's curvature along a direction that the optimiser's model gave, so its size is a lower limit. Stiff vibrations are the harmonic ones above 1300 cm⁻¹, of the atoms around the reacting bonds alone. Bader's charges are left out where their basins were doubtful, and on a slab with covalent bonds between like atoms, where their signs can mislead. Löwdin's are on another scale, and are too positive by the electrons that their orbitals miss, as their mean shows. A slab's gap and edges are those of the whole thin slab at its k-points, surface states and underside included, so they aren't the material's own. Those points omit Γ, so they can overstate even the slab's gap, and serve only to compare states. The dipole is the whole cell's, and is positive where its positive end is on top.", "in_order": [{"state": "the surface before the step", "is": "a minimum", "energy_eV": 0.0, "lengths_Å": {"H146–Ge15": 5.92, "B145–H146": 1.19}, "stiff_vibrations_per_cm": [2657], "bonded_neighbours_Å": {"Ge15": "Si27 2.37, Si31 2.37, Ge16 2.51", "B145": "H146 1.19, Ge12 1.96, Ge11 2.00", "H146": "B145 1.19"}, "loewdin_charges_e": {"Ge15": 0.18, "B145": -0.34, "H146": 0.09, "mean of all atoms": 0.04}, "gap_eV": {"r²SCAN+rVV10": 0.76, "HSE06-D3(BJ)": 1.11}, "band_edges_from_the_vacuum_eV": {"r²SCAN+rVV10": {"highest_filled": -5.21, "lowest_empty": -4.45}, "HSE06-D3(BJ)": {"highest_filled": -5.3, "lowest_empty": -4.19}}, "dipole_e_Å": -0.08}, {"state": "the path's start", "is": "a minimum", "energy_eV": 0.0, "lengths_Å": {"H146–Ge15": 3.47, "B145–H146": 1.19}}, {"state": "the saddle", "is": "a saddle", "energy_eV": 1.73, "lengths_Å": {"H146–Ge15": 1.67, "B145–H146": 1.82}, "angles_deg": {"B145–H146–Ge15": 97}, "imaginary_wavenumber_per_cm": 835, "stiff_vibrations_per_cm": [1518], "bonded_neighbours_Å": {"Ge15": "H146 1.67, Si27 2.42, Si31 2.57, Ge16 2.54, B145 2.61", "B145": "Ge11 2.01, Ge12 2.10, Ge15 2.61, Si27 2.06", "H146": "Ge15 1.67"}, "loewdin_charges_e": {"Ge15": 0.08, "B145": -0.42, "H146": 0.02, "mean of all atoms": 0.04}, "gap_eV": {"r²SCAN+rVV10": 0.77, "HSE06-D3(BJ)": 1.15}, "dipole_e_Å": -0.08, "other_bonds_since_the_reactants": "Ge12–Si43 and Si27–B145 formed, and Ge11–Ge12 parted"}, {"state": "the path's end", "is": "a minimum", "energy_eV": 0.11, "lengths_Å": {"H146–Ge15": 1.54, "B145–H146": 4.27}, "stiff_vibrations_per_cm": [2024], "bonded_neighbours_Å": {"Ge15": "H146 1.54, Si27 2.41, Si31 2.41, Ge16 2.57", "B145": "Ge11 1.95, Ge12 2.04, Si23 2.14, Si27 2.21", "H146": "Ge15 1.54"}, "loewdin_charges_e": {"Ge15": 0.03, "B145": -0.6, "H146": -0.03, "mean of all atoms": 0.04}, "gap_eV": {"r²SCAN+rVV10": 0.8, "HSE06-D3(BJ)": 1.13}, "dipole_e_Å": -0.03, "other_bonds_since_the_reactants": "Si23–B145 and Si27–B145 formed, and Ge11–Ge12 parted"}]}, "structures": {"about": "Positions in Å of the reacting groups and the atoms that hold them, with the vacuum along +z. The slab is periodic in its plane, so two bonded atoms may be printed a cell apart. The minima and saddles are r²SCAN+rVV10's.", "the path's start": "Ge11 8.09 7.69 15.16; Ge12 11.12 7.65 15.02; Ge15 8.69 11.57 14.65; Ge16 11.07 11.54 15.41; Si23 7.80 5.79 13.75; Si27 7.72 9.59 13.76; Si31 7.77 13.58 13.81; B145 9.69 8.24 16.22; H146 9.65 9.17 16.96", "the saddle": "Ge11 6.89 7.71 15.30; Ge12 10.56 8.09 14.60; Ge15 8.73 11.28 15.00; Ge16 11.21 11.65 15.37; Si23 7.63 5.86 13.80; Si27 7.91 9.55 13.51; Si31 7.79 13.41 13.93; B145 8.65 8.68 15.23; H146 8.37 10.18 16.21", "the path's end": "Ge11 6.93 7.82 15.58; Ge12 10.67 7.70 14.48; Ge15 8.39 11.50 15.05; Ge16 10.94 11.53 15.42; Si23 7.78 5.95 13.76; Si27 7.78 9.54 13.79; Si31 7.79 13.49 13.82; B145 8.63 7.70 14.65; H146 7.70 11.47 16.43"}, "notes_on_the_results": {"doubts": ["In the lowest product Ge11 has also left Si27 for Ge7. The equation doesn't show that, and its energy includes it.", "The program warned of the electronic state or energy of the lowest product (changed order).", "The program warned of the lowest product in rev-vdW-DF2 (changed order).", "The program warned of the lowest product in RPBE (changed order).", "By the path's end, Ge11–Ge12 parted too. The equation doesn't show that, and the energies include it."]}, "run_times": ["relaxations with the learned potential PET-MAD and D3(BJ) (146 atoms): 37 s on 8 vCPUs (AMD EPYC).", "r²SCAN+rVV10 relaxation in our DFT code, with the learned potential PET-MAD choosing the steps, 11 runs (146 to 149 atoms): 128 to 1,052 s each on 16 vCPUs (AMD EPYC, AMD EPYC 9755, Intel Xeon).", "r²SCAN+rVV10 single point in our DFT code, with a search for lower electronic states, 12 runs (146 atoms): 149 to 897 s each on 16 vCPUs (AMD EPYC, AMD EPYC 9755, Intel Xeon).", "search for the step's paths with the learned potential PET-MAD and D3(BJ) (146 atoms): 3,025 s on 16 vCPUs (AMD EPYC).", "r²SCAN+rVV10 search for saddles and their ends in our DFT code, with the learned potential PET-MAD choosing the steps (146 atoms): 1,398 s on 16 vCPUs (AMD EPYC).", "rev-vdW-DF2 single point in our DFT code, with a search for lower electronic states, 2 runs (146 atoms): 123 to 634 s each on 16 vCPUs (AMD EPYC, AMD EPYC 9755).", "RPBE single point in our DFT code, with a search for lower electronic states, 2 runs (146 atoms): 100 to 484 s each on 16 vCPUs (AMD EPYC, AMD EPYC 9755).", "HSE06-D3(BJ) single point in our DFT code, with a search for lower electronic states (146 atoms): 43 s on one H100.", "HSE06-D3(BJ) single point in our DFT code, with a search for lower electronic states (146 atoms): 21 s on one H200.", "rev-vdW-DF2 single points on 2 structures in our DFT code, with a search for lower electronic states (146 atoms): 176 s on 16 vCPUs (AMD EPYC).", "RPBE single points on 2 structures in our DFT code, with a search for lower electronic states (146 atoms): 185 s on 16 vCPUs (AMD EPYC).", "HSE06-D3(BJ) single points on 2 structures in our DFT code, with a search for lower electronic states (146 atoms): 48 s on one H200.", "r²SCAN+rVV10 force constants by finite differences in our DFT code, 3 runs (146 atoms): 815 to 1,026 s each on 16 vCPUs (AMD EPYC).", "search for the lowest product with the learned potential PET-MAD and D3(BJ) (146 atoms): 657 s on 16 vCPUs (AMD EPYC)."]}